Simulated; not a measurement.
{"formula": "C10H15LiO2S", "space_group": "P-1", "property": "band gap under pressure", "method": {"name": "r²SCAN+rVV10, from cells of slightly less and more volume with the shape and atoms relaxed, at 0 K", "program": "dft", "known_error": "In our tests of r²SCAN on nine mostly stiff crystals without moments, the gap's dE/d ln V was on average 1.0 eV from the measured one and its dE/dP 7 meV per GPa, though a soft crystal's error per GPa can be many times that."}, "notes": ["The remaining notes are on the crystal's structure and ground state.", "In a crystal of molecules, the gap in r²SCAN+rVV10 was typically 35 to 45% narrower than by G₀W₀ in our tests."], "caution": "Some of these results are doubtful; see the notes after them.", "structure": {"cell": {"a": 8.164, "b": 8.022, "c": 9.783, "alpha": 100.91, "beta": 108.53, "gamma": 112.99}, "sites": [["Li", "2i", 0.0889, 0.4276, 0.4558], ["H", "2i", 0.0498, 0.0345, 0.1509], ["H", "2i", 0.0723, 0.7199, 0.0688], ["H", "2i", 0.0762, 0.2712, 0.1717], ["H", "2i", 0.1223, 0.119, 0.6829], ["H", "2i", 0.1496, 0.95, 0.5568], ["H", "2i", 0.2736, 0.8628, 0.959], ["H", "2i", 0.2821, 0.09, 0.0185], ["H", "2i", 0.3175, 0.4489, 0.0541], ["H", "2i", 0.3368, 0.8856, 0.4554], ["H", "2i", 0.3602, 0.7606, 0.2988], ["H", "2i", 0.3781, 0.9284, 0.7731], ["H", "2i", 0.3782, 0.247, 0.4941], ["H", "2i", 0.4397, 0.1736, 0.8573], ["H", "2i", 0.4381, 0.1442, 0.3512], ["H", "2i", 0.4526, 0.3761, 0.3767], ["C", "2i", 0.0078, 0.868, 0.8205], ["C", "2i", 0.0173, 0.3441, 0.8748], ["C", "2i", 0.0616, 0.6481, 0.2749], ["C", "2i", 0.0751, 0.4467, 0.6724], ["C", "2i", 0.145, 0.9921, 0.6676], ["C", "2i", 0.2192, 0.4324, 0.9419], ["C", "2i", 0.2318, 0.9643, 0.9184], ["C", "2i", 0.2797, 0.7413, 0.371], ["C", "2i", 0.3207, 0.0238, 0.8065], ["C", "2i", 0.4753, 0.2797, 0.4361], ["O", "2i", 0.021, 0.1688, 0.3373], ["O", "2i", 0.3232, 0.6246, 0.4554], ["S", "2i", 0.3033, 0.525, 0.8179]], "relaxed_in": "r²SCAN+rVV10", "starting_structure": "a measured one from the Crystallography Open Database"}, "values": {"gap_slope_with_pressure_meV_per_GPa": null, "gap_slope_with_log_volume_eV": null, "least_direct_gap_slope_with_log_volume_eV": null, "hydrostatic_bulk_modulus_GPa": null}, "ground_state": {"method": "r²SCAN+rVV10", "program": "dft", "energy_above_hull_meV_per_atom": 227, "band_gap_eV": 4.2, "magnetic_order": "none"}, "notes_on_the_results": {"notes": ["Under pressure the cell's shape doesn't follow smoothly, so the numbers that follow may be far off, and don't count as results. With 2% less and more volume (steps of 0.02 in ln V), and the shape and atoms relaxed, the pressure changes by +0.22 and −0.18 GPa, which is a bulk modulus of 10.1 GPa. Each 1% of volume changes a by 0.27%, b by 0.20% and c by 0.56%, and the angles too. The r²SCAN+rVV10 gap changes by +2 meV when squeezed and by 0 meV when stretched, so dE/d ln V is −0.05 eV and dE/dP is 4.5 meV per GPa. The least direct gap changes by +4 meV when squeezed and by −1 meV when stretched, so its dE/d ln V is −0.15 eV and its dE/dP is 14.7 meV per GPa."]}, "run_times": {"this_property": ["r²SCAN+rVV10 relaxation in a fixed cell, 11 runs (58 atoms, 100 k-points): from 21 s (1 step) to 2.1 min (12 steps) on 16 vCPUs, summing to 13 min.", "r²SCAN+rVV10 single point with band energies, 3 runs (58 atoms, 18 k-points, bands at 54 k-points): 13 to 14 s each on 16 vCPUs (AMD EPYC), summing to 40 s.", "Together these used 3.6 vCPU-hours."]}}